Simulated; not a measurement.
{"series": "Capture at the levels of P_Si–v_Si in β-Si₃N₄", "what_changes": "the charge", "about": "These values are gathered from the members' own records, and the series may have further members that aren't given here. A pair of members is compared in the methods that have both. The methods disagree on it if two put it in opposite orders, each by more than any stated margin, and it's otherwise too close to tell if one is within that margin. Signs are counted likewise. A percentage is null where the mean size is within the margin. Agreement between methods doesn't show that they're right.", "quantities": [{"quantity": "the level above the valence band, in eV", "methods_and_checks": ["DFT, in supercells of 120 to 224 sites, with the screened hybrid HSE06, r²SCAN with 1/ε∞ of exact exchange (DD-r²SCAN), the middle-range hybrid HISS and plain r²SCAN. Each has its own band edges and its own curves, along the line between the two charges' minima. A small v is a vacancy. HSE06's levels passed their lab check, missing 55 measured ones, mostly in Si, Ge and GaN, by 0.13 eV on average (10% of the gap), while HISS's and r²SCAN's failed it. HSE06's differences within a host missed by 0.14 eV, nearly their own mean size, its only three in oxides were about 0.4 eV too shallow, and no gate oxide or silicon nitride was checked."], "members": [{"member": "(+1/0)", "note": "Its own record has further notes. It's outside the gap in r²SCAN. The search for starts, in HSE06 or r²SCAN, met a state well under its own lowest P_Si–v_Si(+1), at this charge or another, in which the host had rearranged further or another defect had formed. That state wasn't taken as a start.", "HSE06": 0.26, "DD-r²SCAN": 0.82, "HISS": 0.66, "r²SCAN": -0.15}, {"member": "(0/-1)", "note": "Its own record has further notes.", "HSE06": 1.29, "DD-r²SCAN": 1.91, "HISS": 1.86, "r²SCAN": 0.73}, {"member": "(-1/-2)", "note": "Its own record has further notes.", "HSE06": 2.75, "DD-r²SCAN": 2.96, "HISS": 3.12, "r²SCAN": 1.82}], "agreement": {"margin": 0.03, "all methods": {"on_each_member's_sign": {"agree": 2}, "on_each_pair's_order": {"agree": 3, "disagree": 0}}, "DD-r²SCAN against HSE06": {"on_each_member's_sign": {"agree": 3, "disagree": 0}, "on_each_pair's_order": {"agree": 3, "disagree": 0}, "mean_difference": 0.463, "mean_absolute_difference_as_percent_of_the_mean_size": 32.3, "mean_absolute_difference_in_changes_between_members_as_percent_of_their_mean_size": 16.5}, "HISS against HSE06": {"on_each_member's_sign": {"agree": 3, "disagree": 0}, "on_each_pair's_order": {"agree": 3, "disagree": 0}, "mean_difference": 0.447, "mean_absolute_difference_as_percent_of_the_mean_size": 31.2, "mean_absolute_difference_in_changes_between_members_as_percent_of_their_mean_size": 8.0}, "r²SCAN against HSE06": {"on_each_member's_sign": {"agree": 2}, "on_each_pair's_order": {"agree": 3, "disagree": 0}, "mean_difference": -0.633, "mean_absolute_difference_as_percent_of_the_mean_size": 44.2, "mean_absolute_difference_in_changes_between_members_as_percent_of_their_mean_size": 20.9}}}, {"quantity": "the mean of the two charges' relaxation energies, in eV", "methods_and_checks": ["DFT, in supercells of 120 to 224 sites, with the screened hybrid HSE06, r²SCAN with 1/ε∞ of exact exchange (DD-r²SCAN), the middle-range hybrid HISS and plain r²SCAN. Each has its own band edges and its own curves, along the line between the two charges' minima. A small v is a vacancy. These missed their lab check: 20 in HSE06, mostly in GaN, were too large by 0.17 eV on average (53% of their mean), as an offset and not a factor, though changes within a host were good to 28%."], "members": [{"member": "(+1/0)", "note": "Its own record has further notes. HSE06's and r²SCAN's rest on an extended curve.", "HSE06": 0.76, "DD-r²SCAN": 0.89, "HISS": 0.95}, {"member": "(0/-1)", "note": "Its own record has further notes. r²SCAN's rests on an extended curve.", "HSE06": 0.86, "DD-r²SCAN": 0.94, "HISS": 0.98, "r²SCAN": 0.72}, {"member": "(-1/-2)", "note": "Its own record has further notes.", "HSE06": 2.75, "DD-r²SCAN": 2.97, "HISS": 3.19, "r²SCAN": 2.38}]}, {"quantity": "the classical barrier to capturing a hole, in eV, where the level is in the gap and the curves give one under 2.5", "methods_and_checks": ["DFT, in supercells of 120 to 224 sites, with the screened hybrid HSE06, r²SCAN with 1/ε∞ of exact exchange (DD-r²SCAN), the middle-range hybrid HISS and plain r²SCAN. Each has its own band edges and its own curves, along the line between the two charges' minima. A small v is a vacancy. These missed their lab check: half of 16 in HSE06 were 0.12 to 2.3 eV where the measured activation energy is under 0.09, so a high one doesn't show that the real capture is slow."], "members": [{"member": "(+1/0)", "note": "Its own record has further notes.", "HSE06": 0.08, "DD-r²SCAN": 0.0, "HISS": 0.02}, {"member": "(0/-1)", "note": "Its own record has further notes. HSE06's, DD-r²SCAN's, HISS's and r²SCAN's rest on an extended curve.", "HSE06": 0.09, "r²SCAN": 0.0}, {"member": "(-1/-2)", "note": "Its own record has further notes.", "HSE06": 0.07, "HISS": 0.03, "r²SCAN": 0.03}]}]}